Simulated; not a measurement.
{"formula": "SrCa2SbN", "space_group": "P4/mmm", "property": "band gap under pressure", "method": {"name": "r²SCAN, from cells of slightly less and more volume with the shape and atoms relaxed, at 0 K", "program": "dft", "known_error": "In our tests of r²SCAN on nine mostly stiff crystals without moments, the gap's dE/d ln V was on average 1.0 eV from the measured one and its dE/dP 7 meV per GPa, though a soft crystal's error per GPa can be many times that."}, "notes": ["The slopes leave out spin–orbit coupling, which can change them."], "caution": "Some of these results are doubtful; see the notes after them.", "values": {"gap_slope_with_pressure_meV_per_GPa": null, "gap_slope_with_log_volume_eV": null, "least_direct_gap_slope_with_log_volume_eV": null, "hydrostatic_bulk_modulus_GPa": 57.8}, "structure": {"cell": {"a": 4.885, "c": 5.142}, "sites": [["Sr", "1a", 0, 0, 0], ["Ca", "2e", 0, 0.5, 0.5], ["Sb", "1c", 0.5, 0.5, 0], ["N", "1b", 0, 0, 0.5]], "relaxed_in": "r²SCAN", "starting_structure": "a calculated one from the Alexandria database"}, "ground_state": {"method": "r²SCAN", "program": "dft", "energy_above_hull_meV_per_atom": 21, "band_gap_eV": 0.56, "band_gap_with_spin_orbit_eV": 0.52, "magnetic_order": "none"}, "notes_on_the_results": {"notes": ["With 2% less and more volume (steps of 0.02 in ln V), and the shape and atoms relaxed, the pressure changes by +1.20 and −1.11 GPa, which is a bulk modulus of 57.8 GPa. Each 1% of volume changes a by 0.32% and c by 0.36%.", "The r²SCAN gap changes by −39 meV when squeezed and by +25 meV when stretched. Those make no single slope. The squeezed side alone gives a dE/d ln V of 1.93 eV and the stretched side 1.27, and neither counts as a result.", "The least direct gap changes by −39 meV when squeezed and by +25 meV when stretched. Those make no single slope. The squeezed side alone gives a dE/d ln V of 1.93 eV and the stretched side 1.27, and neither counts as a result.", "The remaining notes are on the crystal's structure and ground state.", "Without spin–orbit coupling, a narrow gap in r²SCAN of a compound of Sb, Te, Hg or Tl can be too wide as well as too narrow."]}, "run_times": {"this_property": ["r²SCAN relaxation in a fixed cell, 5 runs (5 atoms, 320 k-points, 1 step): 8 to 9 s each on 4 vCPUs (AMD EPYC), summing to 43 s.", "r²SCAN single point with band energies, 3 runs (5 atoms, 192 k-points, bands at 42 k-points): 8 s each on 4 vCPUs (AMD EPYC), summing to 24 s.", "Together these used 4.5 vCPU-minutes."]}}